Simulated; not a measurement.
{"formula": "Sc2MnGa3", "space_group": "Fmmm", "property": "orbital make-up of the electronic states", "method": {"name": "r²SCAN, with Löwdin's projections of the states", "program": "our DFT code", "known_error": "In our tests on 61 crystals, our DFT code and VASP agreed within 0.05 eV on a centre and 1 point on a share nine times in ten, but another choice of orbitals often changes a share by 10 to 60% of itself, and typically moves a centre by 0.1 eV, or by 0.3 for an early metal's d and 0.7 for a metal's p."}, "notes": ["Our DFT code projects the states on free atoms' orbitals, made orthogonal by Löwdin's method, and our own script averages over energy, so counts and shares are approximate.", "A shell's centre is the mean energy of the middle 80% of its filled states, over all its element's atoms, and its marks are the means around their 10% and 90% points. Its count includes its share of the bonds, so a formally empty shell has one too.", "Energies are from the Fermi level, and states are counted down to −12 eV, or −17 for Sc 3d, Ga 4s and Ga 4p. A shell may have gaps between its marks, so its centre is a mean and needn't be a level. Weight in a distant band can pull a mark far out, and the centre too.", "Densities of states are of both spins, and are converged to about 5%, except beside narrow peaks and in dips. Those at the Fermi level are averaged over about 0.1 eV, so beside a steep edge they take in its tail.", "The rest of the states lies in shells that aren't named, such as most elements' outer s, or in no orbital, as between the atoms. Most metals' empty p shells aren't projected on, so their neighbours' counts and shares take in part of that weight.", "The d shell of Sc is wide enough to take in part of the neighbours' states, so its weight in the filled states and at the Fermi level can be too high.", "The remaining notes are on the crystal's structure and ground state.", "r²SCAN can give a metal moments that are too large, or that the real one lacks, and can choose the wrong order."], "structure": {"cell": {"a": 6.345, "b": 8.772, "c": 15.125}, "sites": [["Sc", "8f", 0.25, 0.25, 0.25], ["Sc", "8g", 0.2494, 0, 0], ["Mn", "8i", 0, 0, 0.1674], ["Ga", "8i", 0, 0, 0.3333], ["Ga", "16m", 0, 0.2474, 0.0838]], "relaxed_in": "r²SCAN", "starting_structure": "a calculated one from the Alexandria database"}, "values": {"filled_shells": {"Sc 3d": {"electrons_per_atom": 1.9, "centre_eV": -1.85, "lower_mark_eV": -5.7, "upper_mark_eV": -0.3}, "Mn 3d": {"electrons_per_atom": 5.6, "centre_eV": -3.05, "lower_mark_eV": -3.9, "upper_mark_eV": -1.1}, "Ga 4s": {"electrons_per_atom": 1.1, "centre_eV": -6.92, "lower_mark_eV": -9.4, "upper_mark_eV": -2.9}, "Ga 4p": {"electrons_per_atom": 2.5, "centre_eV": -3.07, "lower_mark_eV": -7.2, "upper_mark_eV": -0.9}}, "states_at_the_fermi_level_per_eV_per_atom": 0.46, "mean_states_per_eV_per_atom_in_ranges_from_the_fermi_level": {"−1.5 to 0 eV": 0.5, "−0.3 to 0 eV": 0.49, "0 to 0.3 eV": 0.47, "0 to 1.5 eV": 0.64}, "shares_at_the_fermi_level_percent": {"Sc 3d": 52, "Ga 4p": 22, "Mn 3d": 18, "Ga 4s": 2, "the rest": 7}, "states_at_the_fermi_level_per_eV_per_atom_of_its_element": {"Sc 3d": 0.71, "Mn 3d": 0.49, "Ga 4s": 0.016, "Ga 4p": 0.2}}, "ground_state": {"method": "r²SCAN", "program": "our DFT code", "energy_above_hull_meV_per_atom": 6, "magnetic_order": "antiferromagnetic"}, "notes_on_the_results": {"notes": ["Within 1.5 eV of the Fermi level the density of states, per eV and atom and averaged over about 0.1 eV, is highest (0.99) at +1.30 eV. Within 1.5 eV of the Fermi level it is lowest (0.41) at +0.35 eV."]}, "run_times": {"this_property": ["Our DFT code, r²SCAN single point with density of states (24 atoms, 150 k-points, 891-point k-mesh for the density of states, spin-polarised): 3.0 min on 16 vCPUs (AMD EPYC)."]}}